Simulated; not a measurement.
{"formula": "Sr2CaCl6", "space_group": "P4_2/mnm", "property": "electric field gradients and quadrupole couplings", "method": {"name": "r²SCAN+rVV10", "program": "dft", "known_error": "In our tests on 74 crystals, 83 quadrupole couplings of various elements lay typically 10% from the measured ones, and within 25% four times in five, though small ones can be far off."}, "notes": ["The gradients are for atoms at rest. Vzz is the tensor's principal value of largest size. A coupling is the size of eQVzz/h, for the isotope's tabulated quadrupole moment Q (Stone, IAEA, INDC(NDS)-0833, 2021). A site's number counts its element's sites in the structure's order.", "The remaining notes are on the crystal's structure and ground state.", "The gap of a halide in r²SCAN+rVV10 is typically 25 to 35% too narrow, by our tests."], "caution": "Some of these results are doubtful; see the notes after them.", "structure": {"cell": {"a": 6.568, "c": 13.038}, "sites": [["Sr", "4e", 0, 0, 0.3334], ["Ca", "2a", 0, 0, 0], ["Cl", "4f", 0.2949, 0.2949, 0], ["Cl", "8j", 0.308, 0.308, 0.3407]], "relaxed_in": "r²SCAN+rVV10", "starting_structure": "a calculated one from the Alexandria database"}, "values": {"sites": {"Sr": {"Vzz_1e21_V_per_m2": 2.49, "asymmetry": 0.48, "isotope": "87Sr", "quadrupole_coupling_size_MHz": 18.4, "highest_NQR_line_MHz": 3.01}, "Ca": {"Vzz_1e21_V_per_m2": -0.76, "asymmetry": 1.0, "isotope": "43Ca", "quadrupole_coupling_size_MHz": 0.753, "highest_NQR_line_MHz": 0.144}, "Cl1": {"Vzz_1e21_V_per_m2": -4.03, "asymmetry": 0.68, "Vzz_axis": "at right angles to c", "isotope": "35Cl", "quadrupole_coupling_size_MHz": 7.97, "highest_NQR_line_MHz": 4.28}, "Cl2": {"Vzz_1e21_V_per_m2": -3.45, "asymmetry": 0.39, "Vzz_axis": "at right angles to c", "isotope": "35Cl", "quadrupole_coupling_size_MHz": 6.81, "highest_NQR_line_MHz": 3.49}}}, "ground_state": {"method": "r²SCAN+rVV10", "program": "dft", "energy_above_hull_meV_per_atom": 60, "magnetic_order": "none"}, "notes_on_the_results": {"notes": ["By Löwdin's projections, Cl1's p orbital along the axis of Vzz holds 1.89 electrons, and the two across it 1.82 each on average; Cl2's p orbital along the axis of Vzz holds 1.88 electrons, and the two across it 1.82 each on average. These counts move charge from anions to cations, so they compare only between sites with like neighbours, and to about 0.03 electron. In our tests an imbalance of under 0.2 electron followed the gradient poorly.", "Where the asymmetry is near 1, Vzz's sign and axis say little."]}, "run_times": {"this_property": ["r²SCAN+rVV10 single point with electric field gradients (18 atoms, 64 k-points): 25 s on 4 vCPUs (Intel Xeon).", "r²SCAN+rVV10 single point (18 atoms, 64 k-points): 36 s on 4 vCPUs (Intel Xeon).", "Together these used 4.1 vCPU-minutes."]}}